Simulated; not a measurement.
{"formula": "Ti4CN", "space_group": "P2/m", "property": "relaxed structure and formation energy", "method": {"name": "r²SCAN", "program": "dft", "known_error": "On alloys and other crystals with few anions or none in our tests, it missed measured formation enthalpies by 0.05 eV per atom and volumes by 1.5% on average. Its competing phases and elements may have used any of our builds. Put on one zero, their energies agreed within 0.13 meV per atom in nine of ten, but about one magnetic run in fifty ended in another state."}, "notes": ["A learned potential took the relaxation's first steps, and DFT finished it. No distortion of lower symmetry was looked for, except any that an order of spins or orbitals brings, so the crystal may be unstable against one.", "The hull is built from a list of measured and predicted phases of these elements, in the same method. Most of those were relaxed by a learned potential and then loosely by DFT, which in a few left the potential's cell as it was.", "In our tests the cohesive energies of 22 transition metals missed by 0.4 eV per atom on average, and a compound carries its elements' errors in proportion.", "The states at the Fermi level are averaged over about 0.1 eV.", "A label such as Ti1 counts that element's sites, in the structure's order.", "The formation energy is relative to ω-Ti (lower in r²SCAN than its usual form), graphite and N₂ molecules."], "caution": "Some of these results are doubtful; see the notes after them.", "structure": {"cell": {"a": 4.839, "b": 3.024, "c": 5.241, "beta": 90.22}, "sites": [["Ti", "2m", 0.2389, 0, 0.3363], ["Ti", "2n", 0.2425, 0.5, 0.8317], ["C", "1a", 0, 0, 0], ["N", "1f", 0, 0.5, 0.5]], "relaxed_in": "r²SCAN", "before_relaxation": {"source": "a calculated one from the Alexandria database", "space_group": "P2/m", "cell": {"a": 4.859, "b": 3.008, "c": 5.29, "beta": 92.99}, "sites": [["Ti", "2m", 0.24, 0, 0.3466], ["Ti", "2n", 0.2425, 0.5, 0.8417], ["C", "1a", 0, 0, 0], ["N", "1f", 0, 0.5, 0.5]]}}, "values": {"formation_energy_eV_per_atom": -1.068, "energy_above_hull_meV_per_atom": 42, "cohesive_energy_eV_per_atom": 6.26, "band_gap_eV": 0.0, "states_at_fermi_level_per_eV_per_atom": 0.71, "unenhanced_sommerfeld_coefficient_mJ_per_K2_per_mol_of_atoms": 1.68, "density_g_per_cm3": 4.71, "volume_Å3_per_atom": 12.78, "magnetic_order": "ferromagnetic", "kind_of_order_is_decided_in_this_method": false, "net_moment_μB_per_formula_unit": 1.05, "dimensions_of_bonding": 3, "is_polar": false, "nearest_neighbours_Å": {"Ti–N": 2.09, "Ti–C": 2.1}, "neighbours": {"Ti1": "2 N at 2.09 Å, 1 C at 2.10 Å and 12 Ti at 2.88 to 3.06 Å", "Ti2": "1 N at 2.09 Å, 2 C at 2.11 Å and 12 Ti at 2.91 to 3.06 Å", "C": "6 Ti (2 at 2.10 and 4 at 2.11 Å) [CTi₆ octahedron]", "N": "6 Ti at 2.09 Å [NTi₆ octahedron]"}, "lowest_mixture_of_other_formulas": [{"formula": "Ti6CN2", "space_group": "P4_2/mnm", "share_of_atoms": 0.75, "formation_energy_eV_per_atom": -1.229, "structure_is_from": "Alexandria"}, {"formula": "Ti3C2", "space_group": "Fddd", "share_of_atoms": 0.208, "formation_energy_eV_per_atom": -0.903, "structure_is_from": "Alexandria"}, {"formula": "Ti", "share_of_atoms": 0.042}], "energy_above_that_mixture_meV_per_atom": 42}, "notes_on_the_results": {"notes": ["Through its 1 C and 2 N, Ti1 shares edges with 3 Ti, and corners with 9 Ti (Ti–N/C–Ti 92 to 180°). Through its 2 C and 1 N, Ti2 shares edges with 3 Ti, and corners with 9 Ti (Ti–N/C–Ti 92 to 180°).", "Another structure of this formula, one from Alexandria in space group P2_1/c, lies 42 meV per atom below the crystal. That structure has a formation energy of −1.110 eV per atom and 12.7 Å³ per atom, and is listed with 12 atoms in its primitive cell. On its own mesh of k-points, that structure's gap is zero in r²SCAN.", "The magnetic order is undecided, since the lowest states are too close to rank with confidence. DFT often gives a metal weak moments that the real one lacks, so this one's may not be real."]}, "run_times": {"relaxation_and_ground_state": ["The learned potential PET-MAD, first guess at the structure, which DFT may not use (6 atoms): 15 s on 4 vCPUs (AMD EPYC).", "r²SCAN single point, 9 runs (6 atoms): from 9 s (120 k-points, spin-polarised) to 40 s (400 k-points, spin-polarised, light settings) on 4 vCPUs (AMD EPYC), summing to 2.7 min.", "r²SCAN single point, 3 runs (spin-polarised): from 7 s (12 atoms, 210 k-points, light settings) to 13 s (6 atoms, 1,120 k-points) on 16 vCPUs (AMD EPYC), summing to 29 s.", "r²SCAN relaxation, 2 runs (6 atoms, 480 k-points): 14 s (9 steps) and 15 s (spin-polarised, 6 steps) on 16 vCPUs (AMD EPYC).", "r²SCAN single point with band energies (6 atoms, 1,120 k-points, bands at 733 k-points, spin-polarised): 20 s on 16 vCPUs (AMD EPYC).", "Together these used 33 vCPU-minutes."]}}